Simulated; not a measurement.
{"property": "binding of a point defect to a dislocation", "host": "Si", "host_structure": "diamond-cubic", "dislocation": "Lomer edge dislocation", "burgers_vector": "1/2⟨110⟩, 3.85 Å long", "line": "⟨110⟩", "glide_plane": "{001}", "form": "5/7 ring (rings as seen along the line)", "defect": "interstitial Co", "series": ["Interstitials at the Lomer edge dislocation in Si, by defect", "Interstitial Co at the dislocations of Si, by dislocation", "Interstitial Co at the Lomer edge dislocation in diamond-cubic elements, by host"], "definition": "The defect's energy in the perfect crystal less that at its best place found at the core, each over the same cell without it, so that a positive value means attraction. The defect is defined by the atoms added and removed, and may take any shape. The main value has the Fermi level at the middle of each method's own gap, and on each side the charge that HSE06 makes stable there, among those found. The cores' own bands keep their filling.", "cell": "A periodic cell of 560 atoms, 15.4 Å long along the line, has two straight dislocations of opposite sign. Each lies 19 Å from the nearest other, and the cell was strained to cancel its mean stress, except along the line. One dislocation takes the defect.", "method": "Plane-wave PAW DFT in our DFT code, at 0 K, with no vibrations or spin–orbit coupling. Every run has a cutoff of 330 eV (the middle of its fade, and below the program's default for many elements) and Gaussian smearing of 0.01 eV. r²SCAN relaxed the structures, at its own lattice. The values in HSE06 and a dielectric-dependent r²SCAN hybrid (8.5% exact exchange, which is 1/ε∞ in r²SCAN) are single points on those. Each supercell's energy follows our DFT code's search for lower electronic states, magnetic ones included. The reference is a perfect supercell of 576 atoms with the same length along the line. Forces are under 0.02 eV/Å, at the k-point (¼, ¼, ¼). Charged cells have Kumagai and Oba's correction, with r²SCAN's static permittivity (a mean of 11.7), and the two cells are aligned by the potential at the atoms farthest from the cores. A charge counts only where our own test finds its carriers bound to the defect, and not spread through the cell or along a core. A carrier that only a hybrid's own relaxation would trap is missed.", "search": "At the core the learned potential PET-OMat made 96 relaxations, from unlike hollows and other places and from random leaps. At each charge of the main search another learned potential relaxed 76 starts. In 144 more in all, the interstitial had changed places with a near atom. DFT relaxed 15 structures: the lowest of those, and at other charges its own lowest. The perfect crystal was searched likewise, with 12 in DFT.", "known_errors": "This kind of calculation missed its small check against measurements. In Si, r²SCAN binds neutral O 44% and neutral B 90% more strongly than measured, and neutral Au 53% more weakly, though measurements average over sites. A weaker check of sites, mostly against images of nitride alloys, passed with 9 of 10: in eight cases in GaN, AlN and diamond (four from one experiment) r²SCAN puts the solute on the observed side of the core, as its size alone would, and in GaN it picks the dislocation that gathers more Al, but not the one that gathers more Mg. Binding energies in other hosts, and the charge levels, are unchecked. In 15 repeats, a cell with 1.8 times the atoms changed r²SCAN's binding by 0.025 eV (3%) on average, and by up to 0.08 eV (20%) for a charged dopant in GaAs. In 5, a longer line changed it by 0.016 eV (1%) on average. In 29 random cases, two searches from different seeds, one twice as wide and neither with exchanges of atoms, gave main values within 0.05 eV in 25. For a vacancy and an interstitial in SiC they differed by 0.6 and 0.7 eV (19 and 66%). In 6 cases the energy at some charge differed by over 0.1 eV, so the other charges and the levels are less sure. On 67 bindings in 14 semiconductors, r²SCAN in VASP differed by 0.024 eV (2%) on average, and at most by 0.18 eV (43%), for Cu in InP. That leaves out five in which VASP ended in another spin state, and those in which it gave no value. In 58 tests of r²SCAN, PBEsol and RPBE on small cells, these settings gave forces within 0.5% of those at 600 eV with the default cores.", "doubts": ["Some of these results are doubtful; see the notes after them."], "charge": {"at_the_core": 1, "in_the_perfect_crystal": 1}, "binding_energy_eV": {"r²SCAN": 0.3, "HSE06": 0.21, "dielectric-dependent r²SCAN hybrid": 0.25}, "by_charge": {"+3": {"r²SCAN at the core": "not calculated", "r²SCAN in the perfect crystal": "leaves holes in a band"}, "+1": {"r²SCAN at the core": "10 Si at 2.34–2.66 Å, 2.0 μB", "r²SCAN in the perfect crystal": "10 Si at 2.41–2.73 Å, 2.0 μB", "binding_eV": {"r²SCAN": 0.3, "HSE06": 0.21}}, "0": {"r²SCAN at the core": "9 Si at 2.24–2.63 Å, 1.0 μB", "r²SCAN in the perfect crystal": "10 Si at 2.39–2.72 Å, 1.0 μB", "binding_eV": {"r²SCAN": 0.58, "HSE06": 0.51}}, "−1": {"r²SCAN at the core": "7 Si at 2.29–2.62 Å, 0.0 μB, but not stable while the clean core is neutral, so the core itself may hold these carriers", "r²SCAN in the perfect crystal": "6 Si at 2.27–2.37 Å, 0.0 μB"}, "−3": {"r²SCAN at the core": "leaves electrons in a band", "r²SCAN in the perfect crystal": "leaves electrons in a band"}}, "charge_levels": {"about": "Transitions between the charges that count, in eV above the perfect crystal's valence edge, so with no shallow, hydrogen-like ones. HSE06 has only the charges that r²SCAN makes stable in or near its gap, at the core or in the crystal. The core's are given only within the window in which the clean core stays neutral, as judged by the clean array's bands and by opening a bond to trap two carriers.", "r²SCAN": {"crystal's_gap": 0.77, "in_the_perfect_crystal": {"+1/0": 0.55}, "window": [0.21, 0.54], "at_the_core": {"+1/0": 0.27}, "binding_eV_with_the_Fermi_level_at_the_window's_ends": [0.3, 0.57]}, "HSE06": {"crystal's_gap": 1.15, "in_the_perfect_crystal": {"+1/0": 1.13}, "window": [0.23, 0.93], "at_the_core": {"+1/0": 0.82}, "binding_eV_with_the_Fermi_level_at_the_window's_ends": [0.21, 0.31]}}, "structures_in_r²SCAN": {"about": "Of the main states. Atoms are given in Å from the guest, with z along the line, and at the core y normal to {001}. The crystal's nearest neighbours are 2.36 Å apart. An interstitial's clean site is the six nearest atoms of the clean cell. A Löwdin charge depends on its basis, and suits only a comparison of the two places.", "clean_core": {"period_ang": 3.85, "in_7.70_ang_of_line": {"rings_of_3_4_5_or_7_atoms": {"5": 4, "7": 4}, "atoms_without_their_four_usual_neighbours": {}}, "shortest_and_longest_bonds_ang": {"Si–Si": [2.27, 2.56]}, "least_and_greatest_bond_angle_deg": [96, 129]}, "at_the_core": {"ang_from_the_core's_middle": 4.2, "side": "the extra half-plane's (compressed)", "clean_site's_Voronoi_volume_percent_over_the_crystal's": -8.2, "electron's_potential_energy_at_the_clean_site_over_the_far_atoms'_eV": 0.46, "nearest_atoms": "10 Si at 2.34–2.66 Å", "host_atoms_that_moved_over_0.3_bonds": 0, "Lowdin_charge_e": 0.73, "moment_added_to_the_cell_muB": 2.0, "guest's_Hirshfeld_moment_muB": 1.49, "charge_correction_eV": 0.06, "atoms": ["Co 0.00 0.00 0.00", "Si 1.98 1.24 0.00", "Si -1.85 1.47 0.00", "Si -0.11 -1.37 1.97", "Si -0.11 -1.37 -1.98", "Si -1.80 0.19 1.92", "Si -1.80 0.19 -1.93", "Si 1.82 -0.09 1.92", "Si -0.62 -2.58 0.00", "Si 0.13 2.65 0.00", "Si 1.82 -0.10 -1.93", "Si -2.99 -2.57 0.00", "Si -3.48 -1.34 1.92", "Si -3.48 -1.34 -1.92"]}, "in_the_perfect_crystal": {"nearest_atoms": "10 Si at 2.41–2.73 Å", "host_atoms_that_moved_over_0.3_bonds": 0, "Lowdin_charge_e": 0.77, "moment_added_to_the_cell_muB": 2.0, "guest's_Hirshfeld_moment_muB": 1.61, "charge_correction_eV": 0.06, "atoms": ["Co 0.00 0.00 0.00", "Si 1.14 -0.80 1.97", "Si 1.14 -0.80 -1.97", "Si -2.28 -0.80 0.00", "Si 0.00 2.41 0.00", "Si 2.23 -1.58 0.00", "Si 1.12 1.58 1.93", "Si -2.23 1.58 0.00", "Si -1.12 -1.58 1.93", "Si 1.12 1.58 -1.93", "Si -1.12 -1.58 -1.93"]}}, "notes_on_the_results": {"doubts": ["So whatever happens over about 5 Å from a core may owe more to the cell than to a lone dislocation."]}, "run_times": ["r²SCAN relaxation of the host alone in the dipole's cell, with a search for lower electronic states, in our DFT code (560 atoms): 302 s on 32 vCPUs (AMD EPYC).", "a search of a defect's sites and shapes, with the learned potential PET-OMat, 2 runs (560 to 576 atoms): 342 to 418 s each on 16 vCPUs (AMD EPYC).", "r²SCAN relaxation of the defect in the dipole's cell, with a search for lower electronic states, in our DFT code, 15 runs (561 atoms): 776 to 3,544 s each on 32 vCPUs (AMD EPYC, Intel Xeon).", "relaxations with a learned potential, and not DFT, 16 runs (561 to 577 atoms): 4 to 20 s each on one shared H100.", "HSE06 single point of the defect in the dipole's cell, with a search for lower electronic states, in our DFT code, 4 runs (561 atoms): 64 to 314 s each on one H200.", "HSE06 single point of the host alone in the dipole's cell, with a search for lower electronic states, in our DFT code (560 atoms): 49 s on one H100.", "r²SCAN relaxation of carriers that the clean core traps, in the dipole's cell, with a search for lower electronic states, in our DFT code, 2 runs (560 atoms): 529 to 591 s each on 32 vCPUs (AMD EPYC).", "dielectric-dependent r²SCAN hybrid single point of the defect in the dipole's cell, with a search for lower electronic states, in our DFT code (561 atoms): 80 s on one H200.", "dielectric-dependent r²SCAN hybrid single point of the host alone in the dipole's cell, with a search for lower electronic states, in our DFT code (560 atoms): 56 s on one H200.", "r²SCAN relaxation of the host alone in the perfect supercell, with a search for lower electronic states, in our DFT code (576 atoms): 321 s on 32 vCPUs (AMD EPYC).", "r²SCAN relaxation of the defect in the perfect supercell, with a search for lower electronic states, in our DFT code, 12 runs (577 atoms): 973 to 2,432 s each on 32 vCPUs (AMD EPYC, Intel Xeon).", "HSE06 single point of the defect in the perfect supercell, with a search for lower electronic states, in our DFT code, 3 runs (577 atoms): 64 to 257 s each on one H200.", "HSE06 single point of the host alone in the perfect supercell, with a search for lower electronic states, in our DFT code (576 atoms): 47 s on one H100.", "dielectric-dependent r²SCAN hybrid single point of the defect in the perfect supercell, with a search for lower electronic states, in our DFT code (577 atoms): 80 s on one H200.", "dielectric-dependent r²SCAN hybrid single point of the host alone in the perfect supercell, with a search for lower electronic states, in our DFT code (576 atoms): 56 s on one H200."]}